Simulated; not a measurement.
{"formula": "BaPd2Se4", "space_group": "P2_1/m", "property": "Bader charges", "method": {"name": "r²SCAN+rVV10, with Bader's analysis of the density", "program": "our DFT code", "known_error": "In our tests on over 100 crystals, our DFT code's and VASP's mean charges of an element differed by 0.01 e in the median, and by about 0.3 e at most, in perchlorates, where our DFT code's match a calculation with all the electrons."}, "notes": ["Sites are numbered by element in the order of the structure's list, and are given only where an element's atoms differ by 0.05 e or more.", "A Bader charge is not an oxidation state: in a salt it's usually smaller, and in an alloy it also counts how the atoms share the space.", "Our own script averages the atoms' charges, and gives any maximum of the density on a bond between two like atoms of a non-metal or metalloid to those atoms."], "caution": "The crystal's structure or ground state is in some doubt; see the notes after the results.", "values": {"mean_charges_e": {"Ba": 1.48, "Pd": 0.15, "Se": -0.45}, "charges_of_unlike_sites_e": {"Pd1": 0.12, "Pd2": 0.19, "Se1": -0.21, "Se2": -0.66, "Se3": -0.46}, "mean_basin_volumes_Å3": {"Ba": 27.4, "Pd": 20.6, "Se": 26.6}}, "structure": {"cell": {"a": 6.961, "b": 7.073, "c": 7.579, "beta": 110.27}, "sites": [["Ba", "2e", 0.2805, 0.25, 0.4882], ["Pd", "2a", 0, 0, 0], ["Pd", "2e", 0.5192, 0.25, 0.0143], ["Se", "2e", 0.0443, 0.25, 0.7938], ["Se", "2e", 0.7863, 0.25, 0.4849], ["Se", "4f", 0.3724, 0.0018, 0.1533]], "relaxed_in": "r²SCAN+rVV10", "starting_structure": "a calculated one, made by putting other elements into a structure from the Materials Project or the Crystallography Open Database and relaxing it with the learned potential PET-OMat"}, "ground_state": {"method": "r²SCAN+rVV10", "program": "our DFT code", "energy_above_hull_meV_per_atom": 0, "magnetic_order": "none"}, "notes_on_the_results": {"notes": ["The remaining notes are on the crystal's structure and ground state.", "At its size, the gap in r²SCAN+rVV10 is typically 20 to 40% too narrow, by our tests, and can be under half the real one."]}, "run_times": {"this_property": ["Our DFT code, r²SCAN+rVV10 single point with Bader charges (14 atoms, 120 k-points): 18 s on 16 vCPUs (AMD EPYC)."]}}